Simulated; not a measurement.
{"formula": "W3Se4S2", "space_group": "P-6m2", "property": "band gap", "method": {"name": "HSE06, without phonons or spin–orbit coupling, but for the values that name the coupling", "program": "dft", "known_error": "In our tests on 150 semiconductors to which it gave 1 to 4 eV, HSE06 missed the measured gap by 0.3 eV on average, and was up to about 1 eV too narrow in ionic ones."}, "notes": ["The change that spin–orbit coupling makes to the gap is from HSE06 made self-consistent with it.", "In our tests on 16 gaps under 4 eV, HSE06 with the coupling was 0.2 eV narrower than measured on average, and it can be 1 eV narrower in an ionic crystal."], "values": {"band_gap_eV": 1.08, "gap_type": "indirect", "valence_top_at": "A", "conduction_bottom_at": "K", "least_direct_gap_eV": 1.14, "least_direct_gap_at": "H", "band_gap_with_spin_orbit_eV": 0.82, "gap_type_with_spin_orbit": "direct, or nearly so", "least_direct_gap_with_spin_orbit_eV": 0.82}, "structure": {"cell": {"a": 3.253, "c": 20.001}, "sites": [["W", "1a", 0, 0, 0], ["W", "2h", "1/3", "2/3", 0.3197], ["Se", "2g", 0, 0, 0.2356], ["Se", "2g", 0, 0, 0.4038], ["S", "2h", "1/3", "2/3", 0.0768]], "relaxed_in": "r²SCAN+rVV10", "starting_structure": "a calculated one from the Alexandria database"}, "ground_state": {"method": "r²SCAN+rVV10", "program": "dft", "energy_above_hull_meV_per_atom": 21, "band_gap_eV": 0.75, "band_gap_with_spin_orbit_eV": 0.61, "magnetic_order": "none"}, "run_times": {"this_property": ["HSE06 single point with band energies, 2 runs (9 atoms, bands at 3 k-points): 14 s (25 k-points) and 37 s (128 k-points) on 16 vCPUs (AMD EPYC).", "HSE06 single point (9 atoms, 128 k-points): 33 s on 16 vCPUs (AMD EPYC).", "HSE06+SOC single point with band energies (9 atoms, 25 k-points, bands at 3 k-points): 72 s on 16 vCPUs (AMD EPYC).", "Together these used 42 vCPU-minutes."]}}